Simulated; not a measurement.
{"property": "core-level binding energies and their shifts (XPS)", "surface": "Mo(110), with half a layer of O in threefold hollows (2×1)", "species": "BCl3 (boron trichloride), after a reaction on the surface. It is split into BCl2 (bonded to the surface's Mo and O) and Cl (bonded to the surface's Mo). Within the adsorbate 1 B–Cl bond opened. Within the slab 1 Mo–O bond opened.", "structure_from": "r²SCAN+rVV10 in our DFT code relaxed it, after a search with a learned potential. That search was for the whole adsorbate and met this product on the way, so other products may lie lower, and the barrier to it wasn't calculated. In that functional it lies at -2.28 eV from the clean slab and the free adsorbate.", "series": ["Core levels of the products of the adsorption of chlorinating gases on Mo(110), with half a layer of O in threefold hollows (2×1), changing the gas", "Core levels of the products of the adsorption of BCl3 on metals with adsorbed O, changing the metal, with its usual cover of O", "Core levels of the products of the adsorption of BCl3 on the metals, nitrides and oxides that meet in selective deposition, changing the surface"], "slab": "The slab was cut from the bulk crystal, with 4 atomic layers. The lowest 2 are held at the bulk's places. Here its cell has 64 Mo, 8 O, B and 3 Cl in all, on 1.12 nm², which makes 0.89 of the added species per nm². The pattern of O is borrowed from W(110).", "definition": "A binding energy is the energy that takes one electron out of that atom's core shell, with the other electrons relaxed and the nuclei held, as in the main line of an X-ray photoelectron spectrum (XPS). It counts from the Fermi level. For a shift from a gas, the clean face's work function is added. A shift is this line less the other, so that a positive one is a higher binding energy. Its initial-state part is the change in the depth of the shell's Kohn–Sham level without a hole, and its final-state part is the rest, which is negative where the hole is better screened. Satellites, multiplets and vibrations are left out.", "method": "Plane-wave PAW DFT in VASP 6.6.1, in r²SCAN, RPBE and PBEsol, all on that one structure, with a cutoff of 450 eV, real-space projectors, Gaussian smearing of 0.15 eV, a Γ-centred 3×3 mesh, and the Coulomb kernel cut off across the vacuum. The PAW files are Mo_sv, O, B and Cl_GW. Each energy is the difference of two self-consistent total energies, with and without the hole (ΔSCF). The hole is spherical and has no spin, and the rest of the core is frozen. The runs have no spin. The electron goes to the Fermi level. Our own classical correction, for a charge and its mirror image with the calculated dipole, takes out the repulsion of the hole's periodic images. Charges are Bader's, from critic2, and count the hole's own. They're only a rough guide to a shift, since a hole makes its atom's basin swell, and the border between two atoms of one element moves easily. So a species' gain of Bader electrons overstates what the hole draws from the slab, most of all where its atom is bonded to the surface. A bond here is a distance within about 0.4 Å of the sum of two covalent radii.", "scale": "The calculation gives only differences, so each functional is made to match one measured line of each element, which no shift depends on: B 1s at 199.98 eV in BCl3 gas (as given by Beach, 1985); Cl 2p3/2 at 207.39 eV in HCl gas (as given by Beach, 1985); Mo 3d5/2 at 227.9 eV from the Fermi level in molybdenum (as given by the X-Ray Data Booklet); O 1s at 539.9 eV in H2O gas (as given by Ozaki et al., 2016).", "known_errors": "Our lab check was on faces of metals, clean and with atoms or small molecules. r²SCAN missed 19 measured shifts of the substrate's own top atoms by 0.07 eV on average, or 20% of their mean size (RPBE by 0.06 eV and PBEsol by 0.06 eV), and by 0.1 at most, and had the right sign in 15 of the 15 of 0.2 eV or more. It missed 34 binding energies by 0.20 eV on average, or 0.05% (RPBE by 0.26 eV and PBEsol by 0.27 eV), and by 0.7 at most. In a change of those from one species or surface to another it missed by 0.29 eV, or 23% of the changes' mean size. That met our own marks. It had no case like this one, with such a species on this sort of substrate, so these values' errors may be larger. On the molecules by which we chose the PAW files, r²SCAN's shifts differed on average from those of all-electron PySCF, whose whole core relaxes, by 0.10 eV for B (3%; 5 molecules; 0.12 eV in the final-state part alone), 0.09 eV for Cl (3%; 7 molecules; 0.03 eV in the final-state part alone), 0.17 eV for Mo (3%; 4 molecules; 0.04 eV in the final-state part alone) and 0.03 eV for O (2%; 8 molecules; 0.05 eV in the final-state part alone). In tests on Al, Cu or Ru, a line moved by 0.02 eV on average and 0.07 at most with the holes twice as far apart, at the same coverage (6 holes, in PBEsol); by 0.01 eV on average and 0.02 at most with a finer k-mesh (6 holes, in PBEsol); by 0.04 eV on average and 0.14 at most with a cutoff of 600 eV and exact projectors (6 holes, in r²SCAN). At the top of a tall species the holes' distance moved one by 0.11 eV. No thicker slab of a metal was tested. No shift of a surface species from a free molecule was checked against measurements, and such a one also has the error of the face's vacuum level. The lines are for this coverage, and include the field of the species in the other cells. In three PBEsol tests outside metals, a quarter of the coverage moved a line by 0.14 to 0.37 eV, or 14 to 27% of the species' change to the vacuum level. A line also depends on its structure: bonds 0.02 Å shorter moved one molecule's Hf 4f by 0.22 eV.", "substrate": {"about": "Its own lines are of a hole in a supercell of 64 atoms of the bulk crystal, at the slab's calculated lattice. The scales' crystals have lattices of their own, so even a pure metal's line can differ a little from the one that sets its scale.", "binding_energy_eV": {"Mo 3d5/2": {"r²SCAN": 227.9, "RPBE": 227.9, "PBEsol": 227.9}}, "clean_face's_work_function_eV": {"r²SCAN": 5.09, "RPBE": 4.9, "PBEsol": 5.16}, "work_function_with_the_species_in_r²SCAN_eV": 4.93}, "lines": [{"line": "B 1s", "atom": "B1", "which_is": "B in BCl2, bonded to 2 Cl, and to O of the surface", "atoms_like_it_with_itself": 1, "bond_lengths_ang": {"Cl": [1.73, 1.83], "surface O": [1.32]}, "height_over_the_clean_face's_outermost_heavy_atom_ang": 1.6, "binding_energy_eV": {"r²SCAN": 192.03, "RPBE": 192.05, "PBEsol": 191.98}, "shifts": [{"from": "free BCl3's B bonded to 3 Cl", "eV": {"r²SCAN": -2.86, "RPBE": -3.03, "PBEsol": -2.85}, "initial-state_part_in_r²SCAN_eV": 0.0, "final-state_part_in_r²SCAN_eV": -2.86}], "in_r²SCAN": {"bader_charge_without_and_with_the_hole_e": [2.17, 1.04], "species'_gain_of_bader_electrons_with_the_hole": 1.15, "correction_for_the_hole's_images_already_included_eV": 0.0}}, {"line": "Cl 2p3/2", "atom": "Cl2", "which_is": "Cl, bonded to 3 Mo of the surface", "atoms_like_it_with_itself": 1, "bond_lengths_ang": {"surface Mo": [2.48, 2.56, 2.66]}, "height_over_the_clean_face's_outermost_heavy_atom_ang": 0.8, "binding_energy_eV": {"r²SCAN": 198.92, "RPBE": 198.98, "PBEsol": 199.03}, "shifts": [{"from": "free BCl3's Cl bonded to B", "eV": {"r²SCAN": -2.86, "RPBE": -2.9, "PBEsol": -2.68}, "initial-state_part_in_r²SCAN_eV": 0.5, "final-state_part_in_r²SCAN_eV": -3.36}], "in_r²SCAN": {"bader_charge_without_and_with_the_hole_e": [-0.55, -0.04], "species'_gain_of_bader_electrons_with_the_hole": 0.5, "correction_for_the_hole's_images_already_included_eV": -0.01}}, {"line": "Cl 2p3/2", "atom": "Cl3", "which_is": "Cl in BCl2, bonded to B, and to Mo of the surface", "atoms_like_it_with_itself": 1, "bond_lengths_ang": {"B": [1.83], "surface Mo": [2.65]}, "height_over_the_clean_face's_outermost_heavy_atom_ang": 1.4, "binding_energy_eV": {"r²SCAN": 200.24, "RPBE": 200.2, "PBEsol": 200.17}, "shifts": [{"from": "free BCl3's Cl bonded to B", "eV": {"r²SCAN": -1.55, "RPBE": -1.68, "PBEsol": -1.54}, "initial-state_part_in_r²SCAN_eV": 1.06, "final-state_part_in_r²SCAN_eV": -2.61}], "in_r²SCAN": {"bader_charge_without_and_with_the_hole_e": [-0.69, -0.08], "species'_gain_of_bader_electrons_with_the_hole": 0.42, "correction_for_the_hole's_images_already_included_eV": -0.05}}, {"line": "Cl 2p3/2", "atom": "Cl4", "which_is": "Cl in BCl2, bonded to B", "atoms_like_it_with_itself": 1, "bond_lengths_ang": {"B": [1.73]}, "height_over_the_clean_face's_outermost_heavy_atom_ang": 3.2, "binding_energy_eV": {"r²SCAN": 200.35, "RPBE": 200.33, "PBEsol": 200.25}, "shifts": [{"from": "free BCl3's Cl bonded to B", "eV": {"r²SCAN": -1.43, "RPBE": -1.55, "PBEsol": -1.46}, "initial-state_part_in_r²SCAN_eV": 0.31, "final-state_part_in_r²SCAN_eV": -1.74}], "in_r²SCAN": {"bader_charge_without_and_with_the_hole_e": [-0.69, -0.01], "species'_gain_of_bader_electrons_with_the_hole": 0.5, "correction_for_the_hole's_images_already_included_eV": -0.19}}, {"line": "Mo 3d5/2", "atom": "Mo5", "which_is": "surface Mo bonded to 10 Mo, and to Cl of the species", "atoms_like_it_with_itself": 1, "bond_lengths_ang": {"Mo": "2.55 to 3.22", "species Cl": [2.65]}, "height_over_the_clean_face's_outermost_heavy_atom_ang": -1.2, "binding_energy_eV": {"r²SCAN": 227.64, "RPBE": 227.63, "PBEsol": 227.64}, "shifts": [{"from": "the substrate's own line", "eV": {"r²SCAN": -0.25, "RPBE": -0.26, "PBEsol": -0.26}, "initial-state_part_in_r²SCAN_eV": -0.13, "final-state_part_in_r²SCAN_eV": -0.12}], "in_r²SCAN": {"bader_charge_without_and_with_the_hole_e": [0.15, -0.28], "correction_for_the_hole's_images_already_included_eV": 0.0}}, {"line": "O 1s", "atom": "O6", "which_is": "surface O bonded to 2 Mo, and to B of the species", "atoms_like_it_with_itself": 1, "bond_lengths_ang": {"Mo": [2.15, 2.24], "species B": [1.32]}, "height_over_the_clean_face's_outermost_heavy_atom_ang": 0.6, "binding_energy_eV": {"r²SCAN": 531.63, "RPBE": 531.59, "PBEsol": 531.74}, "in_r²SCAN": {"bader_charge_without_and_with_the_hole_e": [-1.46, -0.9], "correction_for_the_hole's_images_already_included_eV": -0.03}}, {"line": "Mo 3d5/2", "atom": "Mo7", "which_is": "surface Mo bonded to 2 O and 10 Mo, and to Cl of the species", "atoms_like_it_with_itself": 1, "bond_lengths_ang": {"O": [2.08, 2.1], "Mo": "2.69 to 3.18", "species Cl": [2.56]}, "height_over_the_clean_face's_outermost_heavy_atom_ang": -1.1, "binding_energy_eV": {"r²SCAN": 228.34, "RPBE": 228.29, "PBEsol": 228.29}, "shifts": [{"from": "the substrate's own line", "eV": {"r²SCAN": 0.44, "RPBE": 0.4, "PBEsol": 0.4}, "initial-state_part_in_r²SCAN_eV": 0.57, "final-state_part_in_r²SCAN_eV": -0.13}], "in_r²SCAN": {"bader_charge_without_and_with_the_hole_e": [0.72, 0.26], "correction_for_the_hole's_images_already_included_eV": 0.0}}, {"line": "Mo 3d5/2", "atom": "Mo8", "which_is": "surface Mo bonded to O and 10 Mo, and to Cl of the species", "atoms_like_it_with_itself": 2, "bond_lengths_ang": {"O": [2.08], "Mo": "2.56 to 3.24", "species Cl": [2.66]}, "height_over_the_clean_face's_outermost_heavy_atom_ang": -1.1, "binding_energy_eV": {"r²SCAN": 228.05, "RPBE": 228.02, "PBEsol": 228.02}, "shifts": [{"from": "the substrate's own line", "eV": {"r²SCAN": 0.15, "RPBE": 0.12, "PBEsol": 0.12}, "initial-state_part_in_r²SCAN_eV": 0.29, "final-state_part_in_r²SCAN_eV": -0.14}], "in_r²SCAN": {"bader_charge_without_and_with_the_hole_e": [0.49, 0.05], "range_of_the_like_atoms'_initial-state_shifts_from_this_one_eV": [0.0, 0.12], "correction_for_the_hole's_images_already_included_eV": 0.0}}], "agreement_of_the_functionals": {"shifts_whose_sign_they_agree_on": 7, "shifts_whose_sign_they_disagree_on": 0, "their_mean_span": "0.11 eV, or 8% of the shifts' mean size"}, "clean_face's_top_atoms'_binding_energies_in_r²SCAN_eV": ["O bonded to 3 Mo, 0.0 Å deep: 530.12", "Mo bonded to 2 O and 10 Mo, 1.1 Å deep: 228.29", "Mo bonded to O and 10 Mo, 1.2 Å deep: 228.05", "Mo bonded to 14 Mo, 3.4 Å deep: 228.01"], "structure": {"about": "In Å, with z along the outward normal. The atoms with lines are numbered, and the rest of the species and the slab's nearest atoms follow.", "cell_ang": [[10.891, 0.0, 0.0], [-3.63, 10.268, 0.0], [0.0, 0.0, 22.0]], "atoms": ["B1 0.00 0.00 0.00", "Cl2 3.63 -2.84 -0.81", "Cl3 -1.54 -0.96 -0.25", "Cl4 0.21 0.72 1.56", "Mo5 -1.56 -1.14 -2.89", "O6 0.84 0.10 -1.01", "Mo7 2.20 -3.72 -2.73", "Mo8 3.87 -1.07 -2.79", "O 1.73 -5.42 -1.63", "O 5.42 -0.28 -1.66", "O 0.69 -2.76 -1.64", "Mo 1.31 -1.12 -2.71", "Mo 0.44 1.37 -2.81", "Mo 4.88 -3.74 -2.74", "Mo -4.11 -1.24 -2.79", "Mo -2.31 -2.47 -5.03", "Mo 3.07 1.45 -2.84", "Mo -0.48 0.10 -4.97", "Mo -2.35 1.41 -2.83", "Mo 3.11 -2.45 -4.98", "Mo 4.96 0.11 -4.98", "Mo -0.59 -3.71 -2.84", "Mo 1.31 -5.04 -4.99", "Mo 3.15 -6.33 -2.75", "O -4.50 -2.86 -1.64", "O -0.97 2.29 -1.65", "Mo -3.22 0.11 -5.05", "Mo 2.22 0.11 -5.03", "Mo 0.31 -6.21 -2.84", "Mo 0.41 -2.47 -4.98", "Mo -3.17 -3.82 -2.78", "Mo 5.91 1.34 -2.78"]}, "run_times": ["the ground state of a slab in VASP, in PBEsol and then RPBE and then r²SCAN (76 atoms): 2,592 s on 16 vCPUs (AMD EPYC).", "a core hole of a slab in VASP, in PBEsol and then RPBE and then r²SCAN, 8 runs (76 atoms): 2,501 to 4,593 s each on 16 vCPUs (AMD EPYC, Intel Xeon)."]}